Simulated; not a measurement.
{"formula": "HfTi6In", "space_group": "Amm2", "property": "a calculation that gave no result", "of": {"calculation": "small strains"}, "method": {"name": "small strains, for the crystal as relaxed in r²SCAN", "program": "The DFT code for the ground state"}, "notes": ["The remaining notes are on the crystal's structure and ground state.", "r²SCAN can give a metal moments that are too large, or that the real one lacks, and can choose the wrong order."], "caution": "The crystal's structure or ground state is in some doubt; see the notes after the results.", "structure": {"cell": {"a": 4.688, "b": 6.398, "c": 9.878}, "sites": [["Hf", "2a", 0, 0, 0], ["Ti", "2a", 0, 0, 0.4819], ["Ti", "2b", 0.5, 0, 0.8053], ["Ti", "4d", 0, 0.2204, 0.7413], ["Ti", "4e", 0.5, 0.2214, 0.5369], ["In", "2b", 0.5, 0, 0.2751]], "relaxed_in": "r²SCAN", "starting_structure": "a calculated one from the Alexandria database"}, "ground_state": {"method": "r²SCAN", "program": "dft", "energy_above_hull_meV_per_atom": 82, "magnetic_order": "antiferromagnetic", "kind_of_order_is_decided_in_this_method": false}, "notes_on_the_results": {"notes": ["A strained cell's electrons did not reach self-consistency.", "The remaining notes are on the crystal's structure and ground state.", "The magnetic order is undecided, since the lowest states are too close to rank with confidence."]}, "run_times": {"this_calculation": ["r²SCAN relaxation in a fixed cell for the elastic constants, 3 runs (8 atoms, 2,160 k-points, spin-polarised): from 2.4 min (10 steps) to 9.0 min (6 steps) on 16 vCPUs (Intel Xeon), summing to 16 min.", "r²SCAN relaxation in a fixed cell for the elastic constants, with its SCF unconverged, 4 runs (8 atoms, 2,160 k-points, spin-polarised, 4 steps): 28 to 58 min each on 16 vCPUs, summing to 2.8 h.", "Together these used 49 vCPU-hours."]}}